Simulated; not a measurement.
{"formula": "C4H8Cl3MnN", "space_group": "Cmc2_1", "property": "piezoelectric response", "method": {"name": "r²SCAN+rVV10, from the Berry phases and stresses of strained cells, the Born charges and the vibrations at Γ, at 0 K", "program": "dft", "known_error": "In our tests of r²SCAN on three crystals like wurtzite, d₃₃ was 2 to 20% from the measured one, and a soft crystal's coefficients, or those whose electrons' and atoms' parts largely cancel, can be much further off; none of those tests was on a magnet."}, "notes": ["The remaining notes are on the crystal's structure and ground state.", "Without a U, the gap in r²SCAN+rVV10 of a compound with moments on an open d shell can be several times too narrow.", "r²SCAN+rVV10 can choose the wrong magnetic order, or give one to a crystal that really has none."], "caution": "Some of these results are doubtful; see the notes after them.", "structure": {"cell": {"a": 7.175, "b": 17.257, "c": 6.404}, "sites": [["N", "4a", 0, 0.1222, -0.0084], ["H", "4a", 0, 0.2449, 0.4052], ["H", "4a", 0, 0.3175, 0.0511], ["H", "8b", 0.1232, 0.1039, 0.2892], ["H", "8b", 0.1139, 0.0912, 0.9432], ["H", "8b", 0.1237, 0.2065, 0.7907], ["Mn", "4a", 0, 0.4981, 0.8763], ["C", "4a", 0, 0.1321, 0.2258], ["C", "4a", 0, 0.2015, 0.8894], ["C", "4a", 0, 0.2178, 0.2527], ["C", "4a", 0, 0.2553, 0.0715], ["Cl", "4a", 0, 0.3841, 0.6212], ["Cl", "8b", 0.2398, 0.4479, 0.1317]], "relaxed_in": "r²SCAN+rVV10", "starting_structure": "a measured one from the Crystallography Open Database"}, "values": {"largest_longitudinal_e_C_per_m2": null, "largest_longitudinal_d_pC_per_N": null, "largest_shear_d_pC_per_N": null, "size_of_hydrostatic_d_pC_per_N": null, "largest_longitudinal_g_mV_m_per_N": null, "largest_thickness_coupling_k2_percent": null, "largest_shear_thickness_coupling_k2_percent": null, "largest_clamped_film_e31f_C_per_m2": null, "largest_harvesting_figure_GPa": null, "e_C_per_m2": null, "d_pC_per_N": null}, "ground_state": {"method": "r²SCAN+rVV10", "program": "dft", "energy_above_hull_meV_per_atom": 133, "magnetic_order": "antiferromagnetic"}, "notes_on_the_results": {"notes": ["Those differ slightly, which adds to the error of any difference between the runs, and can by itself fail a check.", "No reliable coefficients were found. A vibration at Γ is imaginary, at 84i cm⁻¹, so in r²SCAN+rVV10 the crystal would distort, unless zero-point motion or heat holds it. The response to a strain is given only at a minimum. That vibration's kinetic energy is 40% H, 21% Cl, 19% N and 19% C. Moving the atoms along the vibration at 84i cm⁻¹ would lower the space group to P2_1."]}, "run_times": {"this_property": ["r²SCAN+rVV10 finite-difference Γ-point phonons with their ground state (34 atoms, 24 k-points, spin-polarised): 16 min on 16 vCPUs (AMD EPYC).", "r²SCAN+rVV10 single point with Berry-phase polarisation, 61 runs (34 atoms, 4×4×4 k-mesh, spin-polarised): 12 to 29 s each on 16 vCPUs, summing to 21 min.", "HSE06 single point (34 atoms, 8 k-points, spin-polarised): 33 s on 16 vCPUs (AMD EPYC).", "HSE06 DFPT permittivity and Born charges with their ground state (34 atoms, 8 k-points, spin-polarised): 13 min on 32 vCPUs (AMD EPYC).", "PBEsol+U single point (34 atoms, 24 k-points, spin-polarised): 15 s on 4 vCPUs (AMD EPYC).", "PBEsol+U single point (34 atoms, 120 k-points, spin-polarised): 22 s on 16 vCPUs (AMD EPYC).", "PBEsol+U single point with band energies, 2 runs (34 atoms, 120 k-points, spin-polarised): 28 s (bands at 6 k-points) and 32 s (bands at 62 k-points) on 16 vCPUs (AMD EPYC).", "PBEsol+U DFPT permittivity and Born charges with their ground state (34 atoms, 8 k-points, spin-polarised): 53 s on 16 vCPUs (AMD EPYC).", "PBEsol+U DFPT permittivity and Born charges with their ground state (34 atoms, 24 k-points, further k-points of its own for the field's response, spin-polarised): 44 s on 16 vCPUs (Intel Xeon).", "Together these used 17 vCPU-hours."]}}